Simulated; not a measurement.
{"formula": "CsCuZnSe2", "space_group": "Cmme", "property": "refractive index and optical absorption", "method": {"name": "r²SCAN+rVV10 by independent particles, moved to HSE06's gap, without excitons, local fields, phonons or spin–orbit coupling", "program": "dft", "known_error": "In our tests on 54 crystals with direct gaps over 1.2 eV, it missed the refractive index measured below the gap by 3% on average, while Abbe numbers were about a quarter too high, and absorption near the edge was often only half the measured."}, "notes": ["The onsets share the error of HSE06's gap. In our tests on 80 compounds of Cu or Ag, HSE06 missed the measured gap by 0.35 eV on average, and was usually too narrow.", "Coordinates of k are in the reciprocal axes of the conventional cell.", "The remaining notes are on the crystal's structure and ground state.", "r²SCAN+rVV10 puts Cu's and Ag's filled d levels too high, so such a compound's gap is typically 0.6 to 1.1 eV too narrow, and can close."], "structure": {"cell": {"a": 6.154, "b": 14.004, "c": 6.201}, "sites": [["Cs", "4g", 0, 0.25, 0.2331], ["Cu", "4c", 0, 0, 0], ["Zn", "4b", 0.25, 0, 0.5], ["Se", "8m", 0, 0.1017, 0.7167]], "relaxed_in": "r²SCAN+rVV10", "starting_structure": "a calculated one from the Alexandria database"}, "values": {"refractive_index_at_long_wavelengths": 2.25, "electronic_permittivity": 5.05, "refractive_index_at_589_nm": 2.36, "refractive_index_at_589_nm_by_polarisation": {"along a": 2.4, "along b": 2.27, "along c": 2.39}, "birefringence_at_long_wavelengths": 0.099, "birefringence_at_589_nm": 0.135, "abbe_number": 15, "onset_of_direct_absorption_at_1_per_μm_eV": 3.37, "onset_above_band_gap_eV": 0.33, "onset_of_direct_absorption_at_10_per_μm_eV": 3.94, "direct_absorption_at_589_nm_per_μm": 0, "efficiency_of_an_ideal_solar_cell_0.5_μm_thick_by_direct_absorption_percent": 1.8}, "ground_state": {"method": "r²SCAN+rVV10", "program": "dft", "energy_above_hull_meV_per_atom": 37, "magnetic_order": "none"}, "notes_on_the_results": {"notes": ["Every transition is moved up by 0.97 eV, which makes the least direct gap 3.26 eV, as in HSE06. The band gap in HSE06 is 3.04 eV, and without phonons nothing is absorbed between the two.", "The transition across r²SCAN+rVV10's least direct gap, at the zone-boundary point k = (0, 1, 0), is weak: its Kane energy 2|p|²/m is 0.50 eV, as a mean over polarisations (0.00 along a, 0.00 along b and 1.5 along c). The first transition at that point whose mean Kane energy is 1 eV or more lies 0.12 eV higher.", "Some polarisation reaches 1 per μm at 3.32 eV, and at 3.76 eV all of them do, a spread of 0.43 eV. By axis, it is first reached at 3.36 eV along a, 3.76 eV along b and 3.32 eV along c.", "Up to 10 eV, the mean ε₂, smoothed by 0.1 eV, has peaks of 6.9 at 5.3 eV and 8.9 at 6.8 eV.", "Sunlight (AM1.5G) offers 1.6 mA/cm² above the band gap of 3.04 eV, of which a film 500 nm thick on a mirror, with no reflection at its front, absorbs 0.7 by direct transitions. With only the radiative loss of a perfect absorber with that gap, a film's efficiency would be 1.8%."]}, "run_times": {"this_property": ["HSE06 single point with band energies (10 atoms, 36 k-points, bands at 3 k-points): 19 s on 16 vCPUs (AMD EPYC).", "r²SCAN+rVV10 single point with independent-particle optics (10 atoms, 72 k-points, 121 bands, k·p interpolation between the k-points): 44 s on 4 vCPUs (Intel Xeon).", "r²SCAN+rVV10 single point with independent-particle optics (10 atoms, 72 k-points, 1 k-point for the optics, 19 empty bands): 24 s on 4 vCPUs (Intel Xeon).", "Together these used 9.6 vCPU-minutes."]}}